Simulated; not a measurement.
{"formula": "BaVN2", "space_group": "Cmce", "property": "band gap", "method": {"name": "HSE06, without phonons or spin–orbit coupling, but for the values that name the coupling", "program": "dft", "known_error": "In our tests on 150 semiconductors to which it gave 1 to 4 eV, HSE06 missed the measured gap by 0.3 eV on average, and was up to about 1 eV too narrow in ionic ones."}, "notes": ["HSE06's band edges were sought on its k-mesh, at points where the ground state's bands lie at or near their edges, and where its own levels pointed to a narrower gap. So a place that symmetry doesn't fix is usually taken from those bands, and is only rough.", "Coordinates of k are in the reciprocal axes of the conventional cell."], "structure": {"cell": {"a": 5.785, "b": 11.855, "c": 7.709}, "sites": [["Ba", "8f", 0, 0.1692, 0.0701], ["V", "8f", 0, 0.0549, 0.642], ["N", "8e", 0.25, 0.3838, 0.25], ["N", "8f", 0, 0.1032, 0.412]], "relaxed_in": "r²SCAN", "starting_structure": "a calculated one from the Materials Project"}, "values": {"band_gap_eV": 1.19, "gap_type": "indirect", "valence_top_at": "Γ", "conduction_bottom_at": "near k = (0.4, 0, 0)", "least_direct_gap_eV": 1.31, "least_direct_gap_at": "near k = (0.27, 0.05, 0.11)", "band_gap_with_spin_orbit_eV": 1.19}, "ground_state": {"method": "r²SCAN", "program": "dft", "energy_above_hull_meV_per_atom": 25, "band_gap_eV": 0.33, "magnetic_order": "none"}, "notes_on_the_results": {"notes": ["Spin–orbit coupling doesn't change the gap in r²SCAN on this structure, and so is taken not to change HSE06's."]}, "run_times": {"this_property": ["HSE06 single point with band energies (16 atoms, 90 k-points, bands at 7 k-points): 58 s on 16 vCPUs (AMD EPYC).", "r²SCAN+SOC single point with band energies (16 atoms, 72 k-points, with a search for the band edges over many further k-points): 20 s on 16 vCPUs (AMD EPYC).", "Together these used 21 vCPU-minutes.", "Of these, the runs added for a study of the band edges with spin–orbit coupling (methods run: r²SCAN+SOC) used 5.3 vCPU-minutes.", "A calculation may also rest on runs that weren't added for it."]}}